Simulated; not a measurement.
{"formula": "AuTiF6", "space_group": "P-1", "property": "effective masses", "method": {"name": "r²SCAN+U+rVV10 without spin–orbit coupling or phonons, as the bare bands' conductivity masses, averaged over each edge's carriers at 300 K", "program": "The DFT code and BoltzTraP2 26.3.1"}, "notes": ["A carrier's mass is the harmonic mean over directions.", "The distance to the next band is the least at one k-point, among the states within 0.1 eV of the edge.", "Spin–orbit coupling on its heavy atoms can change the masses markedly.", "The moments are held in their order, which a real crystal may have lost at 300 K. Another order, even of nearly the same energy, can halve or double a heavy mass.", "Values are capped at 50 mₑ. A heavier mass is only rough, and the interpolation's noise can make it far too light.", "These masses can depend strongly on the U, and with the same U two codes differed by a quarter in one of our tests. Real carriers in such a crystal may hop as small polarons, which are left out.", "The remaining notes are on the crystal's structure and ground state.", "With spin–orbit coupling a gap in r²SCAN+U+rVV10 is usually too narrow, so it needn't be nearer the real one than the gap without.", "r²SCAN+U+rVV10 can choose the wrong magnetic order, or give one to a crystal that really has none."], "caution": "Some of these results are doubtful; see the notes after them.", "values": {"electron_mass_mₑ": 13, "electron_masses_by_direction_mₑ": {"at 19° from [101]": 7.3, "at 14° from [10−1]": 11, "normal to the ac plane": "over 50"}, "electron_mass_within_layers_mₑ": 8.9, "electron_density_of_states_mass_mₑ": 17, "effective_density_of_conduction_states_at_300_K_per_cm3": 1.8e+21, "distance_to_the_next_conduction_band_of_its_spin_eV": 1.52, "hole_mass_mₑ": 29, "hole_masses_by_direction_mₑ": {"at 2° from c": 12, "at 10° from a": "over 50", "at 10° from the normal to the ac plane": "over 50"}, "hole_mass_within_layers_mₑ": 20, "hole_density_of_states_mass_mₑ": 19, "effective_density_of_valence_states_at_300_K_per_cm3": 2e+21, "distance_to_the_next_valence_band_of_its_spin_eV": 0.23}, "structure": {"cell": {"a": 4.999, "b": 5.008, "c": 5.47, "alpha": 66.73, "beta": 87.76, "gamma": 61.4}, "sites": [["Au", "1a", 0, 0, 0], ["Ti", "1f", 0.5, 0, 0.5], ["F", "2i", 0.1393, 0.1459, 0.2626], ["F", "2i", 0.2425, 0.1888, 0.7228], ["F", "2i", 0.4847, 0.3965, 0.2959]], "relaxed_in": "r²SCAN+U+rVV10 (U = 1.4 eV on Ti)", "starting_structure": "a calculated one from the Alexandria database"}, "ground_state": {"method": "r²SCAN+U+rVV10", "program": "dft", "energy_above_hull_meV_per_atom": 49, "magnetic_order": "antiferromagnetic"}, "notes_on_the_results": {"notes": ["Electrons: 7.32 mₑ at 19° from [101], 11.2 at 14° from [10−1] and 630 normal to the ac plane, with a harmonic mean of 13.2. Within the layers the mass runs from 7.32 mₑ at 19° from [101] to 11.2 at 14° from [10−1], with a harmonic mean of 8.87. Their density-of-states mass, with all bands and valleys, is 17.0 mₑ. At the edge's own wavevector, the next band of its spin lies 1.75 eV higher. Among the states within 0.1 eV of the edge, that vertical distance falls to about 1.52 eV.", "Holes: 11.5 mₑ at 2° from c, 81 at 10° from a and 180 at 10° from the normal to the ac plane, with a harmonic mean of 28.6. Within the layers the mass runs from 11.5 mₑ along c to 83 at 3° from a, with a harmonic mean of 20.2, or 18.7 with the heavier counted as 50. Their density-of-states mass, with all bands and valleys, is 18.7 mₑ. At the edge's own wavevector, the next band of its spin lies 0.33 eV lower. Among the states within 0.1 eV of the edge, that vertical distance falls to about 0.23 eV.", "The gap of these bands, 1.47 eV, is well under HSE06's, 3.03, so their edges may be other states than the real ones, or have other shapes.", "The magnetic cell is twice as large as the crystal's primitive cell. That folds the bands, so the next band can be the same one, brought from another wavevector.", "The remaining notes are on the crystal's structure and ground state.", "The crystal has moments on Au, which has no U, and in our tests on such compounds the gap in r²SCAN+U+rVV10 was typically a third of HSE06's."], "on_the_method": {"known_error": "We have no test on magnets or on bands as narrow as its electrons' and holes', whose masses depend strongly on the functional and the U, and whose real carriers often hop as small polarons."}}, "run_times": {"this_property": ["r²SCAN+U+rVV10 single point with band energies, 5 runs (16 atoms, 192 k-points, spin-polarised): from 21 s (bands at 1 k-point) to 61 s (bands at 320 k-points) on 16 vCPUs (AMD EPYC), summing to 3.4 min.", "BoltzTraP2, band interpolation and Boltzmann transport (16 atoms, 6 bands, 287 irreducible k-points): 5 s on 4 vCPUs (AMD EPYC).", "Together these used 54 vCPU-minutes."]}}